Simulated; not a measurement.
{"material": "amorphous Sn₆₄Ga₂₇Zn₉ oxide", "family": "amorphous oxide semiconductors", "design": {"base": "Sn", "second": "Zn", "second_percent": 9, "third": "Ga", "third_percent": 27, "fourth": null, "fourth_percent": 0}, "nominal_atomic_percent": {"Ga": 9.73, "O": 63.96, "Sn": 23.06, "Zn": 3.24}, "method": "One cell of this glass, which learned potentials quenched from the melt and DFT then relaxed. One cell's values scatter about the glass's. Springs kept the hot anions from pairing. So fast a quench leaves more disorder than a real glass has, and the composition may really crystallise or unmix. VASP then calculated the cells in r²SCAN+rVV10 at one k-point, without spin. A learned potential proposes how the ions follow a strain or a field, and directions in which it slides are pinned. That can leave one cell's modulus a fifth too high. The moduli are Voigt's averages, an upper bound. Neighbours are counted within 1.32 times the cation's usual distance to its three nearest anions, and their means are over the cations. The mean bond length averages each kind of bond's median. The formation energy is from the elements' crystals and molecules, with no correction. The electrons' responses are plain r²SCAN's. The spectrum is of independent electrons on a finer mesh, with the empty bands raised by HSE06's shift. Tauc's line is fitted where α is 30,000 to 200,000 per cm, and no gap is given where it ends well below the cells' lowest transitions. The index is at 633 nm, from ε∞ in a finite field, with that spectrum's dispersion.", "check_against_measurements": {"summary": "Against measurements on dense films and bulk glasses of oxides and oxynitrides, this method's mean error, and its root-mean-square error in a change, were: density 1% low and 5% (45 cases); Young's modulus 18% low and 21% (29 cases); index 1% high and 3% (34 cases); dielectric constant κ 3% low and 37% (76 cases); Tauc gap 13% low and 23% (31 cases, and 1 with no value). Over amorphous materials of all sorts, they were 1% high and 2% for 50 bond lengths, and 1% high and 13% for 53 coordination numbers. No formation energy or thermal conductivity was compared.", "properties": {"density": {"bar": "met", "least_change_taken_as_resolved": "12%"}, "Young's modulus": {"bar": "missed, with an error in a change of 21% (23% among films), against a bar of 11% and 64% for predicting no change", "least_change_taken_as_resolved": "26%"}, "refractive index": {"bar": "missed, with an error in a change of 4.1% among films, against a bar of 3.5% and 19% for predicting no change", "least_change_taken_as_resolved": "7%"}, "dielectric constant κ": {"bar": "missed, with an error in a change of 37% (45% among films), against a bar of 15% and 90% for predicting no change", "least_change_taken_as_resolved": "57%"}, "mean bond length": {"bar": "missed, with an error in a change of 2.7% among films, against a bar of 2% and 22% for predicting no change", "least_change_taken_as_resolved": "4%"}, "mean coordination number": {"bar": "missed, with an error in a change of 13% (15% among films), against a bar of 10% and 69% for predicting no change", "least_change_taken_as_resolved": "17%"}}}, "atoms_in_the_cell": {"Ga": 10, "O": 66, "Sn": 24, "Zn": 3}, "density_g_per_cm3": 6.304, "youngs_modulus_gpa": 138.006, "mean_coordination": 5.541, "mean_bond_length_angstrom": 2.033, "formation_energy_ev_per_atom": -1.804, "bulk_modulus_gpa": 119.088, "shear_modulus_gpa": 52.801, "failures": [], "structure_from_the_learned_potential": {"cubic_cell_side_angstrom": 10.841, "positions_angstrom": {"Ga": [[8.469, 3.577, 3.144], [6.79, 1.73, 7.092], [4.123, 0.39, 8.493], [3.968, 3.279, 6.209], [5.838, 1.765, 4.215], [3.002, 5.314, 1.222], [8.995, 3.622, 5.844], [6.119, 4.623, 2.362], [1.856, 1.432, 6.877], [7.727, 4.7, 8.351]], "O": [[4.471, 4.136, 1.862], [6.851, 4.097, 9.791], [2.665, 6.994, 7.544], [5.063, 9.777, 7.633], [9.628, 0.116, 2.549], [8.022, 4.916, 4.97], [4.106, 5.202, 5.591], [3.844, 6.975, 1.378], [7.176, 8.69, 6.513], [2.203, 9.275, 1.44], [5.982, 2.185, 0.442], [2.365, 4.625, 3.15], [5.756, 1.561, 8.591], [3.952, 4.798, 10.438], [10.432, 9.941, 7.96], [4.174, 2.518, 4.371], [6.304, 7.587, 0.85], [6.393, 0.675, 5.588], [0.132, 7.514, 2.744], [7.883, 4.929, 1.883], [5.865, 6.0, 3.613], [9.006, 2.458, 1.593], [4.618, 7.339, 9.359], [0.728, 2.084, 8.332], [1.609, 4.677, 9.001], [10.286, 4.539, 3.048], [0.98, 2.269, 3.344], [8.461, 8.183, 2.308], [9.186, 10.126, 4.792], [9.863, 7.8, 5.84], [8.243, 0.408, 7.287], [8.918, 1.439, 9.836], [5.043, 7.636, 6.141], [7.586, 10.331, 0.844], [3.65, 0.947, 2.054], [0.54, 1.466, 0.502], [4.614, 10.321, 10.254], [2.072, 3.226, 5.897], [6.677, 5.935, 7.427], [6.485, 0.565, 2.891], [3.997, 10.606, 4.706], [4.336, 4.119, 7.988], [3.588, 8.018, 3.821], [6.676, 3.176, 3.375], [10.562, 3.887, 10.629], [7.697, 8.305, 9.155], [0.167, 1.056, 6.15], [1.344, 6.382, 5.022], [1.386, 6.206, 0.513], [4.712, 9.466, 1.837], [3.664, 1.559, 6.987], [1.09, 10.137, 3.853], [2.006, 8.418, 9.973], [6.405, 8.882, 3.958], [9.716, 6.874, 0.313], [2.066, 3.484, 1.015], [2.304, 10.612, 8.079], [8.308, 2.994, 7.441], [5.971, 3.258, 6.092], [0.178, 7.263, 8.447], [10.053, 9.413, 0.145], [3.351, 1.947, 9.757], [9.16, 2.363, 4.481], [1.821, 8.726, 5.984], [9.376, 5.356, 8.467], [10.539, 4.527, 6.06]], "Sn": [[3.055, 10.008, 3.106], [5.355, 7.674, 2.65], [6.131, 5.289, 5.558], [8.948, 9.408, 6.706], [5.015, 3.133, 9.701], [6.052, 7.95, 8.064], [0.478, 8.255, 4.537], [5.542, 0.361, 1.06], [3.18, 2.788, 2.705], [10.552, 0.816, 4.223], [7.922, 9.938, 3.105], [1.564, 2.809, 9.971], [10.837, 5.726, 9.818], [0.105, 3.181, 1.648], [5.468, 9.664, 5.635], [8.094, 8.308, 0.267], [1.05, 4.4, 4.61], [3.189, 7.059, 5.585], [3.394, 5.682, 8.774], [3.821, 8.555, 0.064], [9.587, 0.478, 0.594], [1.447, 8.798, 8.036], [0.665, 8.128, 0.856], [9.862, 1.15, 8.083]], "Zn": [[9.288, 6.337, 2.302], [7.871, 2.938, 0.086], [10.297, 6.247, 6.928]]}}, "structure_relaxed_by_dft": {"cubic_cell_side_angstrom": 10.812, "positions_angstrom": {"Ga": [[8.434, 3.576, 3.166], [6.771, 1.702, 7.086], [4.123, 0.4, 8.491], [3.966, 3.273, 6.2], [5.806, 1.727, 4.19], [2.971, 5.308, 1.237], [8.988, 3.586, 5.842], [6.098, 4.585, 2.303], [1.864, 1.415, 6.871], [7.688, 4.677, 8.306]], "O": [[4.44, 4.104, 1.839], [6.824, 4.133, 9.781], [2.628, 6.965, 7.506], [5.075, 9.768, 7.622], [9.608, 0.083, 2.552], [8.034, 4.878, 4.925], [4.104, 5.191, 5.555], [3.828, 6.967, 1.373], [7.153, 8.635, 6.453], [2.2, 9.281, 1.413], [5.993, 2.212, 0.468], [2.362, 4.63, 3.146], [5.753, 1.575, 8.6], [3.929, 4.806, 10.418], [10.408, 9.913, 7.975], [4.161, 2.525, 4.361], [6.265, 7.592, 0.795], [6.404, 0.654, 5.564], [0.108, 7.53, 2.738], [7.868, 4.888, 1.833], [5.876, 5.978, 3.567], [8.98, 2.424, 1.619], [4.609, 7.321, 9.305], [0.726, 2.082, 8.316], [1.585, 4.662, 8.992], [10.256, 4.536, 3.054], [0.977, 2.266, 3.338], [8.39, 8.148, 2.295], [9.203, 10.053, 4.815], [9.822, 7.75, 5.848], [8.208, 0.372, 7.3], [8.904, 1.465, 9.811], [4.996, 7.634, 6.123], [7.571, 10.311, 0.785], [3.666, 0.959, 2.038], [0.533, 1.456, 0.502], [4.623, 10.301, 10.219], [2.066, 3.212, 5.888], [6.66, 5.918, 7.36], [6.514, 0.557, 2.868], [4.009, 10.617, 4.663], [4.321, 4.115, 7.973], [3.579, 8.017, 3.806], [6.634, 3.175, 3.383], [10.485, 3.882, 10.616], [7.698, 8.3, 9.079], [0.167, 1.037, 6.146], [1.325, 6.376, 4.986], [1.353, 6.19, 0.531], [4.716, 9.454, 1.827], [3.681, 1.541, 6.961], [1.106, 10.125, 3.841], [2.028, 8.366, 9.942], [6.374, 8.854, 3.952], [9.656, 6.857, 0.312], [2.038, 3.481, 1.017], [2.298, 10.589, 8.087], [8.298, 2.959, 7.439], [5.974, 3.247, 6.089], [0.159, 7.255, 8.449], [10.035, 9.394, 0.137], [3.349, 1.949, 9.749], [9.137, 2.327, 4.48], [1.793, 8.721, 5.977], [9.337, 5.333, 8.446], [10.527, 4.493, 6.07]], "Sn": [[3.053, 9.996, 3.078], [5.35, 7.657, 2.627], [6.13, 5.248, 5.495], [8.912, 9.336, 6.758], [5.007, 3.147, 9.704], [6.037, 7.918, 8.011], [0.441, 8.261, 4.538], [5.572, 0.365, 1.035], [3.153, 2.777, 2.702], [10.536, 0.805, 4.216], [7.919, 9.889, 3.148], [1.554, 2.792, 9.954], [10.781, 5.712, 9.803], [0.085, 3.175, 1.651], [5.435, 9.643, 5.621], [8.074, 8.296, 0.234], [1.045, 4.389, 4.604], [3.164, 7.039, 5.553], [3.362, 5.67, 8.749], [3.841, 8.533, 0.05], [9.54, 0.481, 0.599], [1.438, 8.778, 8.026], [0.67, 8.121, 0.855], [9.831, 1.148, 8.057]], "Zn": [[9.259, 6.318, 2.291], [7.896, 2.989, 0.086], [10.288, 6.212, 6.923]]}}, "run_times": ["melt and quench on the learned potential PET-MAD-S 1.6, 6 runs (100 to 103 atoms): 2,400 to 3,637 s each on 16 vCPUs (AMD EPYC, Intel Xeon).", "r²SCAN+rVV10 relaxation in VASP, 6 runs (100 to 103 atoms): 742 to 3,952 s each on 16 vCPUs (AMD EPYC, Intel Xeon).", "r²SCAN response to a field in VASP, 4 runs (100 to 102 atoms): 1,309 to 3,061 s each on 16 vCPUs (AMD EPYC, Intel Xeon).", "r²SCAN+rVV10 force constants in VASP, 4 runs (100 to 102 atoms): 1,531 to 2,605 s each on 16 vCPUs (AMD EPYC, Intel Xeon).", "r²SCAN+rVV10 elastic constants in VASP, 6 runs (100 to 103 atoms): 2,531 to 3,280 s each on 16 vCPUs (AMD EPYC, Intel Xeon).", "HSE06 levels in VASP, 4 runs (100 to 102 atoms): 241 to 312 s each on 16 vCPUs (AMD EPYC, Intel Xeon).", "r²SCAN optical spectrum in VASP, 4 runs (100 to 102 atoms): 1,278 to 2,707 s each on 16 vCPUs (AMD EPYC, Intel Xeon)."]}